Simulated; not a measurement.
{"formula": "AgInS2", "space_group": "R-3m", "property": "core-level binding energy in X-ray photoemission", "of": {"line": "Ag 3d5/2"}, "method": {"name": "HSE06 without the valence electrons' spin–orbit coupling, with a core electron taken out of one atom in a supercell of 48 atoms, and the valence electrons relaxed (ΔSCF)", "program": "dft", "known_error": "In our tests without moments, this calculation in HSE06 put 15 measured lines of elements past Ti too low by 0.4 to 2.8 eV, so only differences between one element's crystals should be set against measurements."}, "notes": ["The hole leaves the supercell charged. The DFT code adds 0.22 eV for its periodic images, with the electrons' permittivity of 9.4 to 9.5 that it gives in r²SCAN.", "Counted from the valence band's top, an energy tells as much of that top as of the atom's charge, and a spectrum that is counted from the Fermi level would lie higher.", "The energies are the calculation's own, with no measured line to set their scale. In the supercell, the DFT code's search for a lower state of the electrons was off. Satellites, vibrations and surfaces are left out.", "The remaining notes are on the crystal's structure and ground state.", "The measured crystal that matches it was made under high pressure, and may be only metastable at normal pressure.", "A real form can lie above another if it is made at high pressure or temperature. DFT can also misrank two forms, as r²SCAN puts rutile above anatase, and hcp Co above bcc.", "r²SCAN puts Cu's and Ag's filled d levels too high, so such a compound's gap is typically 0.6 to 1.1 eV too narrow, and can close."], "structure": {"cell": {"a": 3.787, "c": 19.266}, "sites": [["Ag", "3a", 0, 0, 0], ["In", "3b", 0, 0, 0.5], ["S", "6c", 0, 0, 0.2442]], "relaxed_in": "r²SCAN", "starting_structure": "a calculated one from the Materials Project"}, "values": {"binding_energy_from_the_valence_band_top_eV": 364.96, "counted_from": "the valence band's top"}, "ground_state": {"method": "r²SCAN", "program": "dft", "energy_above_hull_meV_per_atom": 44, "magnetic_order": "none"}, "notes_on_the_results": {"notes": ["The same calculation in plain r²SCAN gives 367.54 eV. Part of that difference is the core's own, and alike in all of the element's crystals.", "The remaining notes are on the crystal's structure and ground state.", "The crystal lies 44 meV per atom above another structure of this formula, a measured one (COD 1509402) in space group I-42d."]}, "run_times": {"this_property": ["HSE06 single point (4 atoms, 96 k-points): 6 s on 16 vCPUs (AMD EPYC).", "r²SCAN DFPT permittivity and Born charges with their ground state (4 atoms, 500 k-points, 2,916-point k-mesh for the density and further k-points of its own for the field's response): 17 s on 16 vCPUs (AMD EPYC).", "pydefect, image-charge correction: 2 s on 4 vCPUs (AMD EPYC).", "HSE06 ΔSCF core-level binding energy from a ground state and a spin-polarised core-hole run (48 atoms, 8 k-points): 28 min on 32 vCPUs (AMD EPYC).", "r²SCAN single point (4 atoms, 96 k-points): 3 s on 4 vCPUs (AMD EPYC).", "r²SCAN ΔSCF core-level binding energy from a ground state and a spin-polarised core-hole run (48 atoms, 8 k-points): 34 s on 16 vCPUs (AMD EPYC).", "Together these used 15 vCPU-hours."]}}